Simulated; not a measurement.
{"formula": "ZrTi3Co4", "space_group": "P4/mmm", "property": "magnetic moments under pressure", "method": {"name": "r²SCAN, from cells of slightly less and more volume with the shape and atoms relaxed, at 0 K", "program": "dft", "known_error": "In our tests of r²SCAN on three strongly magnetic metals, the net moment's fall with pressure was within 12% of the measured one in two of them, but three times too small in YFe₂, and in 29 crystals whose d ln m/d ln V was 1 or more, another meta-GGA found no magnetic order in half, and typically differed by a factor of two in the rest."}, "notes": ["The remaining notes are on the crystal's structure and ground state.", "r²SCAN puts the magnetic metals Cr, Fe and Co too low in energy beside many of their compounds, so one that has been made can seem unstable, most of all where that element is among its competing phases.", "r²SCAN can give a metal moments that are too large, or that the real one lacks, and can choose the wrong order."], "structure": {"cell": {"a": 4.296, "c": 6.131}, "sites": [["Zr", "1a", 0, 0, 0], ["Ti", "1b", 0, 0, 0.5], ["Ti", "1c", 0.5, 0.5, 0], ["Ti", "1d", 0.5, 0.5, 0.5], ["Co", "4i", 0, 0.5, 0.2625]], "relaxed_in": "r²SCAN", "starting_structure": "a calculated one from the Alexandria database"}, "values": {"log_moment_slope_with_log_volume": 2.19, "hydrostatic_bulk_modulus_GPa": 149}, "ground_state": {"method": "r²SCAN", "program": "dft", "energy_above_hull_meV_per_atom": 32, "magnetic_order": "ferromagnetic"}, "notes_on_the_results": {"notes": ["With 2% less and more volume (steps of 0.02 in ln V), and the shape and atoms relaxed, in the same magnetic order, the pressure changes by +3.11 and −2.84 GPa, which is a bulk modulus of 149 GPa. Each 1% of volume changes a by 0.35% and c by 0.29%.", "The integral of the spin density's size, which is 0.97 μB per atom, changes by −4.31% when squeezed and by +4.45% when stretched, so d ln m/d ln V is 2.19. The net moment changes by +0.018 and −0.022 μB per formula unit."]}, "run_times": {"this_property": ["r²SCAN relaxation in a fixed cell, 5 runs (8 atoms, 768 k-points, spin-polarised): from 9 s (1 step) to 26 s (3 steps) on 16 vCPUs, summing to 91 s."]}}